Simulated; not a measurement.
{"formula": "C5H9FN2O3", "space_group": "P2_12_12_1", "property": "band gap", "method": {"name": "HSE06, without phonons or spin–orbit coupling, but for the values that name the coupling", "program": "dft", "known_error": "In our tests on crystals of molecules or rare-gas atoms, HSE06's gap was 2 to 4.6 eV narrower than our G₀W₀'s and 3.8 narrower than one measured band gap, though 0.3 above one edge of absorption."}, "notes": ["Coordinates of k are in the reciprocal axes of the conventional cell."], "structure": {"cell": {"a": 4.975, "b": 9.073, "c": 15.956}, "sites": [["C", "4a", 0.0632, 0.1067, 0.4108], ["C", "4a", 0.0873, 0.0451, 0.4985], ["C", "4a", 0.1456, 0.8302, 0.7378], ["C", "4a", 0.1473, 0.0497, 0.2564], ["C", "4a", 0.1634, 0.9954, 0.3473], ["H", "4a", 0.0543, 0.592, 0.2564], ["H", "4a", 0.0289, 0.8494, 0.2092], ["H", "4a", 0.0406, 0.8957, 0.3529], ["H", "4a", 0.1173, 0.4608, 0.9036], ["H", "4a", 0.1257, 0.1294, 0.7133], ["H", "4a", 0.13, 0.0347, 0.8631], ["H", "4a", 0.1758, 0.21, 0.4075], ["H", "4a", 0.189, 0.9523, 0.138], ["H", "4a", 0.1798, 0.4745, 0.4865], ["O", "4a", 0.051, 0.3585, 0.8077], ["O", "4a", 0.1831, 0.9712, 0.0283], ["O", "4a", 0.1907, 0.7076, 0.7733], ["N", "4a", 0.1348, 0.5099, 0.9612], ["N", "4a", 0.1893, 0.9212, 0.2007], ["F", "4a", 0.2072, 0.6401, 0.107]], "relaxed_in": "r²SCAN+rVV10", "starting_structure": "a measured one from the Crystallography Open Database"}, "values": {"band_gap_eV": 6.31, "gap_type": "direct", "valence_top_at": "Γ", "conduction_bottom_at": "Γ", "least_direct_gap_eV": 6.31, "band_gap_with_spin_orbit_eV": 6.31}, "ground_state": {"method": "r²SCAN+rVV10", "program": "dft", "energy_above_hull_meV_per_atom": 164, "band_gap_eV": 5.03, "magnetic_order": "none"}, "notes_on_the_results": {"notes": ["The valence bands are as high at a point near k = (0, 0.3, 0), to within 0.01 eV.", "Spin–orbit coupling doesn't change the gap in r²SCAN on this structure, and so is taken not to change HSE06's."]}, "run_times": {"this_property": ["HSE06 single point with band energies (80 atoms, 8 k-points, bands at 6 k-points): 53 s on 32 vCPUs (Intel Xeon).", "r²SCAN single point, 2 runs (80 atoms): 15 s (16 k-points) and 44 s (60 k-points) on 16 vCPUs (Intel Xeon).", "r²SCAN single point with band energies, 2 runs (80 atoms, 16 k-points): 31 s (bands at 11 k-points) and 32 s (bands at 37 k-points) on 16 vCPUs.", "r²SCAN+SOC single point with band energies (80 atoms, 16 k-points, with a search for the band edges over many further k-points): 4.9 min on 16 vCPUs (Intel Xeon).", "Together these used 2.3 vCPU-hours.", "Of these, the runs added for a study of the band edges with spin–orbit coupling (methods run: r²SCAN, r²SCAN+SOC) used 1.9 vCPU-hours.", "A calculation may also rest on runs that weren't added for it."]}}